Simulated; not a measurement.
{"material": "perovskite KNbO₃, as a (001) film at −1% biaxial strain", "wanted": "its permittivity, soft modes and gap, as a capacitor's dielectric", "series": ["perovskite KMO₃, as a (001) film at −1% biaxial strain: M changes", "perovskite KNbO₃, as a (001) film under biaxial strain: the strain changes"], "method": "Plane-wave PAW DFT in VASP 6.6.1 (a patched build, r10), at 0 K and without spin, in a neutral periodic cell, K₄Nb₄O₁₂. It has a cutoff of 600 eV, mostly the GW potentials, a correction for Pulay stress, and 16 k-points, moved a quarter of a step off Γ. The learned potential PET-MAD searched for distortions from 34 shaken starts, in 2 orientations, and PBEsol relaxed its lowest 3 minima and went on from the lowest. Each functional relaxed the atoms and the lattice itself, and went on downhill wherever a vibration at Γ was unstable, alone or with a strain, whose stiffness was taken from the learned potential. So only distortions with this cell's period were tried. The film is a bulk cell with no surfaces, which can stretch and shear out of its plane. Its strain is counted from the stress-free cell's lattice in the same functional, made cubic at its own volume, and is positive in tension. Force constants are by central differences: along all 57 directions in PBEsol, and along the soft and polar ones (12 in r²SCAN+rVV10 and 18 in the LDA) in the others, with PBEsol's between the rest. Optical permittivities and Born charges are by perturbation theory, which VASP doesn't have for meta-GGAs. So each permittivity that is labelled r²SCAN+rVV10 has that functional's structure and forces, but PBEsol's optical part and Born charges on that structure. For fields of 1 MV/cm, the atoms are relaxed at fixed strain under the field's forces on their zero-field Born charges, with the symmetry that the field leaves. Gaps are on a finer mesh through Γ. A hybrid's is for the r²SCAN+rVV10 structure, as PBEsol's gap there plus the hybrid's change from it on a coarse mesh. The dielectric-dependent hybrid is PBE0 with its share of exact exchange set to 1 over PBEsol's mean optical permittivity there. G₀W₀'s gap is likewise PBEsol's plus its change, from PBEsol's orbitals in the primitive cell, with full-frequency screening and the basis extrapolated from cutoffs of 250 and 400 eV. ", "definitions": "Permittivities are relative and at fixed strain, for one domain with classical ions at 0 K, and have no part from moving walls, hopping defects or carriers. a, b and c are the conventional axes of the ideal perovskite structure, as this cell deforms them. Where it shears them, values along a, b and c are along the three perpendicular directions that lie nearest to them. A mean is a third of the trace. A numerical range is for every force constant being 0.1 eV/Å² stiffer or softer, and a permittivity is given as over a value where a direction that carries a dipole is too flat to resolve. The permittivity between two fields is the change in electric displacement over the change in field, each applied to the relaxed cell. An axis's soft mode is the lowest transverse vibration that gives at least a tenth of the ions' permittivity along it, or else the one that gives most. Where several give about a tenth, a slight change in the forces can change which that is. Even with no strain, a film's plane can split equal vibrations, and so their share. A negative frequency is an imaginary one. A polar distortion is one that allows a polarisation which the ions on their ideal sites wouldn't, and may be only a dopant's off-centring. Shifts are from the nearest ideal sites, less the anions' mean shift. Their polarisation has no part from the electrons, and includes that of the atoms that move around a dopant or vacancy, which isn't ferroelectricity. Space groups hold within 0.012 Å, and coordinations are Hoppe's effective ones. A cell's framework is the bonds of the cations on Nb's sites, up to 1.3 times each one's mean length. The cell counts as its phase while it keeps most of the ideal framework's bonds, gains few others, and keeps roughly its shape, so it may be tilted, distorted, or rebuilt around a dopant.", "known_errors": ["Against measurements, where the first method is judged by marks that were set beforehand. In these checks alone, a cell with any polar distortion counts as having a 1/ε of 0, since none of the measured crystals is ferroelectric.", "1/ε of titanates and KTaO₃ at room temperature, in r²SCAN+rVV10, PBEsol and the LDA: 5 values are off by a mean 46%, 61% and 32%, or with signs −43%, −61% and −12% (mark 20%). That misses. Scored again afterwards, with each polar cell's own permittivity: 5 values are off by a mean 36%, 42% and 32%, or with signs −33%, −41% and −12%.", "1/ε of rutile, titanates and BaZrO₃ under 50 K, in r²SCAN+rVV10, PBEsol and the LDA: 6 values are off by a mean 32%, 49% and 31%, or with signs −27%, −49% and −2.7% (mark 20%). That misses.", "1/ε between undoped oxides or their axes, in r²SCAN+rVV10, PBEsol and the LDA: 20 changes are off by 23%, 24% and 26% of their mean size (mark 50%); the sign is right in 20, 20 and 20 of 20 (mark 80%). That passes. Scored again afterwards, with each polar cell's own permittivity: 20 changes are off by 24%, 26% and 26% of their mean size; the sign is right in 20, 19 and 20 of 20.", "Whether a crystal, alloy or strained film is ferroelectric when cold, in r²SCAN+rVV10, PBEsol and the LDA: it's right in 17, 15 and 17 of 19 (mark 80%). That passes.", "Anatase's soft mode under strain, with no measurement on strained rutile, in r²SCAN+rVV10, PBEsol and the LDA: 3 changes are off by 113%, 121% and 62% of their mean size (mark 50%); the sign is right in 3, 3 and 3 of 3 (mark 100%). That misses.", "SrTiO₃'s permittivity between ±1 MV/cm at room temperature, from a fit that is probably extrapolated, and which of two directions in rutile a field lowers more, in r²SCAN+rVV10, PBEsol and the LDA: 1 value is off by 39%, 54% and 17%, or with signs 39%, 54% and 17% (mark 30%); the sign is right in 1, 1 and 1 of 1 (mark 100%). That misses.", "Undoped oxides' soft modes at room temperature, in r²SCAN+rVV10, PBEsol and the LDA: 11 values are off by a mean 17%, 27% and 15%, or with signs −14%, −27% and −9% (mark 15%). That misses.", "Lattice constants from rutile to RuO₂, IrO₂ and SnO₂, in r²SCAN+rVV10, PBEsol and the LDA: 6 changes are off by 10%, 17% and 16% of their mean size (mark 20%); the sign is right in 6, 6 and 6 of 6 (mark 100%). That passes.", "Undoped oxides' lattice constants at room temperature, in r²SCAN+rVV10, PBEsol and the LDA: 12 values are off by a mean 0.2%, 0.3% and 1.2%, or with signs −0.2%, −0.3% and −1.2% (mark 0.5%). That passes.", "Undoped oxides' optical permittivity, which for the first method is PBEsol's on its structure, in r²SCAN+rVV10, PBEsol and the LDA: 7 values are off by a mean 15%, 16% and 15%, or with signs 15%, 16% and 15% (mark 10%). That misses.", "Undoped oxides' gaps, mostly optical ones, in HSE06, the dielectric-dependent hybrid, r²SCAN+rVV10, PBEsol and the LDA: 18 values are off by a mean 8%, 6%, 29%, 42% and 40%, or with signs −2.6%, 3.0%, −29%, −42% and −40% (mark 10%); 11 changes are off by 38%, 20%, 38%, 48% and 43% of their mean size (mark 50%); the sign is right in 10, 11, 10, 9 and 10 of 11 (mark 80%). That passes.", "A ferroelectric cell's permittivity is that of one frozen domain. So a dopant or strain that makes it more polar can lower it here, and yet raise it at room temperature, by bringing the Curie point nearer. No such permittivity has a check against measurements.", "A finer k-mesh moved a soft mode's force constant by up to 0.1 eV/Å² in rutile, anatase and SrTiO₃, which is about 3% of a permittivity of 100, and 30% of one of 1,000. Equivalent axes can differ by as much. Four cases were repeated whole on finer meshes, which moved their gaps by under 1%.", "In the first 63 repeats in Quantum ESPRESSO, with other potentials, PBEsol's 1/ε differed by a median 3%. Soft crystals differed more: KTaO₃'s permittivity was about 330 here and 2,500 there, and BaO's 109 and 75.", "The learned potential slightly favours polar forms. Of the first 135 cells that were searched again from another seed, two ended lower, by 1 and 4 meV per formula unit. "], "doubts": ["Some of these results are doubtful; see the notes after them."], "static_permittivity_normal_to_the_film": {"r²SCAN+rVV10": 20.7, "PBEsol": 21.6, "LDA": 26.1}, "static_permittivity_along_a_b_c": {"r²SCAN+rVV10": [122, 122, 20.7], "PBEsol": [142, 142, 21.6], "LDA": [1340, 1340, 26.1]}, "mean_static_permittivity": {"r²SCAN+rVV10": 88.2, "PBEsol": 102, "LDA": 900}, "principal_static_permittivities": {"r²SCAN+rVV10": [19.2, 98.5, 147], "PBEsol": [20.3, 113, 172], "LDA": [26.1, 1340, 1340]}, "optical_permittivity_along_a_b_c": {"PBEsol on the r²SCAN+rVV10 structure": [5.84, 5.84, 5.04], "PBEsol": [5.88, 5.88, 5.07], "LDA": [6.12, 6.12, 5.29]}, "normal to the film": {"static_permittivity's_numerical_range": {"r²SCAN+rVV10": [20.6, 20.9], "PBEsol": [21.4, 21.9], "LDA": [25.8, 26.4]}, "permittivity_between_fields_of_±1_MV_per_cm": {"r²SCAN+rVV10": 20.8, "PBEsol": 21.7, "LDA": 26.2}, "polarisation_gained_in_each_field_uC_per_cm2": {"r²SCAN+rVV10": [1.69, 1.82], "PBEsol": [1.77, 1.9], "LDA": [2.11, 2.36]}, "energy_stored_in_each_field_J_per_cm3": {"r²SCAN+rVV10": [0.82, 0.93], "PBEsol": [0.87, 0.96], "LDA": [1.04, 1.2]}}, "soft_mode_along_a_b_c_per_cm": {"r²SCAN+rVV10": [121, 121, 294], "PBEsol": [112, 112, 287], "LDA": [40, 40, 261]}, "its_share_of_the_ions'_permittivity": {"r²SCAN+rVV10": [0.57, 0.57, 0.66], "PBEsol": [0.58, 0.58, 0.65], "LDA": [0.99, 0.99, 0.76]}, "the_cell's_lowest_and_highest_optical_vibration_per_cm": {"PBEsol": [86, 894]}, "gap_eV": {"r²SCAN+rVV10": 2.25, "PBEsol": 1.79, "LDA": 1.58, "HSE06": 3.19, "dielectric-dependent hybrid": 3.35, "G₀W₀": 3.45}, "dielectric-dependent_hybrid's_share_of_exact_exchange": 0.179, "space_group": {"r²SCAN+rVV10": "Cm, with a polar distortion", "PBEsol": "Cm, with a polar distortion", "LDA": "P4mm, with a polar distortion"}, "a_b_c_A": {"r²SCAN+rVV10": [3.967, 3.967, 4.066], "PBEsol": [3.965, 3.965, 4.065], "LDA": [3.924, 3.924, 4.014]}, "angles_deg": {"r²SCAN+rVV10": [89.9, 90.1, 90.0], "PBEsol": [89.9, 90.1, 90.0], "LDA": [90.0, 90.0, 90.0]}, "volume_per_formula_unit_A3": {"r²SCAN+rVV10": 63.98, "PBEsol": 63.89, "LDA": 61.82}, "mean_polar_shift_of_Nb_along_a_b_c_A": {"r²SCAN+rVV10": [-0.06, 0.06, 0.164], "PBEsol": [-0.056, 0.056, 0.162], "LDA": [0.0, 0.0, 0.143]}, "polarisation_of_the_ions'_shifts_by_formal_charges_uC_per_cm2": {"r²SCAN+rVV10": 25.8, "PBEsol": 25.4, "LDA": 20.9}, "mean_angle_at_the_anions_that_join_octahedra_deg": {"r²SCAN+rVV10": 171.9, "PBEsol": 172.1, "LDA": 174.3}, "as_a_film": {"normal_along_a_b_c": [0.0, 0.0, 1.0], "mean_stress_in_the_plane_GPa": {"r²SCAN+rVV10": -1.5, "PBEsol": -1.4, "LDA": -2.4}, "energy_over_the_stress-free_cell_meV_per_formula_unit": {"r²SCAN+rVV10": 5.3, "PBEsol": 4.9, "LDA": 7.4}}, "what_explains_them_in_r²SCAN+rVV10": {"by_element": {"K": {"mean_bond_A": 2.821, "shortest_bond_A": 2.748, "coordination": 11.8, "largest_shift_A": 0.11, "mean_PBEsol_born_charge_along_a_b_c_e": [1.15, 1.15, 1.19]}, "Nb": {"mean_bond_A": 1.966, "shortest_bond_A": 1.863, "coordination": 5.4, "largest_shift_A": 0.18, "mean_PBEsol_born_charge_along_a_b_c_e": [8.65, 8.65, 7.04]}, "O": {"largest_shift_A": 0.01, "mean_PBEsol_born_charge_along_a_b_c_e": [-3.27, -3.27, -2.74]}}, "framework's_bonds": {"ideal": 24, "lost": 0, "new": 0}, "valence_edge": {"over_the_mean_potential_at_the_oxygen_cores_eV": 122.37, "elements'_shares": {"O": 1.0}}, "conduction_edge": {"over_the_mean_potential_at_the_oxygen_cores_eV": 124.62, "elements'_shares": {"Nb": 0.9, "O": 0.09}}}, "changes": {"from": "perovskite KNbO₃, as a (001) film at 0% biaxial strain", "1000 over the static permittivity normal to the film": {"r²SCAN+rVV10": 24.3, "PBEsol": 24.0, "LDA": 25.4, "methods_agree_on_the_sign": "yes"}, "1000 over the mean static permittivity": {"r²SCAN+rVV10": -12.4, "PBEsol": -12.1, "LDA": -11.6, "methods_agree_on_the_sign": "yes"}, "the permittivity between fields of ±1 MV/cm normal to the film": {"r²SCAN+rVV10": -23.6, "PBEsol": -26.9, "LDA": -239.8, "methods_agree_on_the_sign": "yes"}, "the gap, in eV": {"r²SCAN+rVV10": -0.36, "PBEsol": -0.36, "LDA": -0.34, "HSE06": -0.38, "dielectric-dependent hybrid": -0.38, "methods_agree_on_the_sign": "yes"}}, "r²SCAN+rVV10_structure": {"cell_A": [[3.967, 3.967, 0.0], [3.967, -3.967, 0.0], [0.017, -0.017, -8.131]], "fractional_positions": {"K": "0.0000 0.9964 0.4944; 0.0000 0.9964 0.9944; 0.5000 0.4964 0.4944; 0.5000 0.4964 0.9944", "Nb": "0.0000 0.4895 0.7363; 0.0000 0.4895 0.2363; 0.5000 0.9895 0.7363; 0.5000 0.9895 0.2363", "O": "0.0000 0.5026 0.5074; 0.0000 0.5026 0.0074; 0.2507 0.2557 0.7560; 0.5000 0.0026 0.5074; 0.2507 0.2557 0.2560; 0.5000 0.0026 0.0074; 0.2493 0.7557 0.7560; 0.2493 0.7557 0.2560; 0.7493 0.2557 0.7560; 0.7507 0.7557 0.7560; 0.7493 0.2557 0.2560; 0.7507 0.7557 0.2560"}}, "notes_on_the_results": {"doubts": ["The functionals end in different space groups, which adds to their differences.", "In r²SCAN+rVV10, PBEsol and the LDA the cell is polar, so its permittivity may be a frozen ferroelectric's, and far from that at room temperature."]}, "run_times": ["a search with the learned potential PET-MAD, 2 runs (20 atoms): 74 to 110 s each on 16 vCPUs (AMD EPYC, Intel Xeon).", "PBEsol relaxation in VASP, 10 runs (20 atoms): 113 to 553 s each on 16 vCPUs (AMD EPYC, Intel Xeon).", "PBEsol forces on displaced atoms in VASP, 4 runs (20 atoms): 572 to 854 s each on 16 vCPUs (AMD EPYC).", "r²SCAN+rVV10 relaxation in VASP, 3 runs (20 atoms): 698 to 1,376 s each on 16 vCPUs (AMD EPYC, Intel Xeon).", "PBEsol permittivity and Born charges by perturbation theory in VASP, 4 runs (20 atoms): 588 to 769 s each on 16 vCPUs (AMD EPYC).", "r²SCAN+rVV10 forces on displaced atoms in VASP, 4 runs (20 atoms): 789 to 935 s each on 16 vCPUs (AMD EPYC, Intel Xeon).", "r²SCAN+rVV10 relaxation under constant forces in VASP, 4 runs (20 atoms): 735 to 1,046 s each on 16 vCPUs (AMD EPYC, Intel Xeon).", "PBEsol relaxation under constant forces in VASP, 4 runs (20 atoms): 146 to 253 s each on 16 vCPUs (AMD EPYC).", "LDA relaxation in VASP, 4 runs (20 atoms): 313 to 500 s each on 16 vCPUs (AMD EPYC, Intel Xeon).", "LDA forces on displaced atoms in VASP, 3 runs (20 atoms): 108 to 559 s each on 16 vCPUs (AMD EPYC, Intel Xeon).", "LDA permittivity and Born charges by perturbation theory in VASP, 2 runs (20 atoms): 438 to 540 s each on 16 vCPUs (AMD EPYC).", "LDA relaxation under constant forces in VASP, 4 runs (20 atoms): 137 to 483 s each on 16 vCPUs (AMD EPYC).", "r²SCAN+rVV10 levels on a fine mesh in VASP (20 atoms): 347 s on 16 vCPUs (AMD EPYC).", "PBEsol levels on a fine mesh in VASP, 3 runs (20 atoms): 183 to 246 s each on 16 vCPUs (AMD EPYC).", "LDA levels on a fine mesh in VASP (20 atoms): 219 s on 16 vCPUs (AMD EPYC).", "HSE06 single point in VASP, 2 runs (20 atoms): 338 to 516 s each on 32 vCPUs (AMD EPYC).", "dielectric-dependent hybrid single point in VASP (20 atoms): 313 s on 32 vCPUs (AMD EPYC).", "PBEsol levels corrected by G₀W₀ in VASP (5 atoms): 1,466 s on 32 vCPUs (AMD EPYC)."]}